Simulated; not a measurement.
{"title": "The residual resistivity of Rh (fcc) with Zr on sites of Rh, 2.9 for each 100 of all its sites", "composition, at.%": {"Rh": 97.1, "Zr": 2.9}, "the perfect crystal": "Rh (fcc), Fm-3m (225)", "series": ["The residual resistivity of Rh (fcc) with Zr on sites of Rh", "The residual resistivity of Rh (fcc) with defects, about 3 for each 100 of all the crystal's sites", "The residual resistivity of metals with Zr on sites of the host, about 3 for each 100 of all the crystal's sites"], "method": "The Kubo–Greenwood formula, summed by our own script on the levels and velocities of plane-wave PAW DFT in VASP 6.6.1, in r²SCAN, PBEsol and LDA, all on structures that PBEsol relaxed at 400 eV on 2×2×2 k-points. Each method has one self-consistent run on each cell, on 8 other inequivalent k-points, at 400 eV, with a Gaussian smearing of 0.1 eV and the PBE PAW datasets Zr_sv and Rh. The runs have no spin, and no moments were tried. A periodic cell conducts perfectly by itself, so each one's conductivity, as a mean over directions, was summed with an added scattering rate η of 0.1 to 0.5 eV (a Lorentzian's half width), and fitted to 1/(ρ + aη) + cη. The result is the cells' mean ρ, and the extrapolation is our own. The atoms are at rest, so it leaves out phonons, as well as grain boundaries, surfaces, spin–orbit coupling and localisation beyond the cell.", "structures found by": "Three supercells of different shapes each had 208 Rh sites. In each, 6 random Rh atoms were replaced by Zr. Each cell was shaken and relaxed on the learned potential PET-MAD, and PBEsol then relaxed its atoms and its cell. The disorder is frozen in, and wasn't annealed. We didn't calculate whether the crystal would hold so much, or would hold it in this form, so a real film may instead have other defects, clusters or a second phase.", "our tests": "We compared about 680 of our results with about 3 defects for each 100 sites, in PBEsol, with the dilute limit by another method and program, which they needn't match exactly. In hosts with ample carriers, about 530 defects with no spin gave a median of 0.99 times that limit, with four fifths between 0.78 and 1.22 times, and all between 0.3 and 2.5. Another 70 weak scatterers, whose limit is under 5 µΩ·cm, gave 0.8 to 2.3 times, and 34 that were run with spin 0.2 to 1.9. In semimetals and other hosts with few carriers, 46 gave 0.1 to 3.3 times. That leaves out the cases that we call unresolved and ten whose guests lay in another place, and no larger amount was compared. The functionals share these errors, so their spread is no bound on them.", "lab check": "This method narrowly passed its lab check on crystals. r²SCAN (or PBEsol, for three with moments) was off by a factor of 1.32 on average, where our limit for passing is 1.35, against the measured residual resistivities of 21 crystals with 2 to 26% of vacancies or solutes. It gave 0.6 to 1.3 times the measured value, but 3.5 times for one nitride whose perfect crystal is unstable. It put in the right order all ten pairs that differ only in amount, and whose measured values differ by over 20%. None had interstitials or exchanged atoms, and none was of NiAl, TiN, Ru, Mo, Rh or Ir.", "results": {"r²SCAN": {"the residual resistivity, in µΩ·cm": 8.5, "the same from each cell alone, µΩ·cm": [8.0, 8.5, 8.9], "the same from η of 0.2 to 0.6 eV, µΩ·cm": 9.1, "the same for the perfect crystal, which should give zero, µΩ·cm": 0.3, "states at the Fermi level, per eV and atom": 1.1, "the perfect crystal's states there": 1.1}, "PBEsol": {"the residual resistivity, in µΩ·cm": 8.5, "the same from each cell alone, µΩ·cm": [8.0, 8.4, 9.0], "the same from η of 0.2 to 0.6 eV, µΩ·cm": 9.1, "the same for the perfect crystal, which should give zero, µΩ·cm": 0.3, "states at the Fermi level, per eV and atom": 1.2, "the perfect crystal's states there": 1.2}, "LDA": {"the residual resistivity, in µΩ·cm": 8.4, "the same from each cell alone, µΩ·cm": [8.0, 8.4, 9.0], "the same from η of 0.2 to 0.6 eV, µΩ·cm": 9.1, "the same for the perfect crystal, which should give zero, µΩ·cm": 0.3, "states at the Fermi level, per eV and atom": 1.2, "the perfect crystal's states there": 1.2}}, "the methods' range, as % of their mean": 1, "the resistivity over the number of defects for each 100 of all the sites, µΩ·cm": {"r²SCAN": 2.9, "PBEsol": 2.9, "LDA": 2.9}, "each element's rough share of the states at the Fermi level within the atoms' spheres, in r²SCAN, %": {"Rh": 99, "Zr": 1}, "the relaxed cells, in PBEsol": {"density, g/cm³": 12.5, "the perfect crystal's density, g/cm³": 12.7, "swelling over the perfect crystal with as many sites, % by volume (unsure by 0.5 points or more)": 1.3, "the largest principal strain of any cell against the perfect crystal, at equal volumes, % (unsure by up to 2 points)": 0.1, "rms move of the atoms from their sites, Å": 0.04, "shortest and typical distance from an atom of the first element to the nearest of the second, Å": {"Zr–Zr": [2.94, 4.19], "Zr–Rh": [2.6, 2.67], "Rh–Rh": [2.59, 2.65]}}, "the first cell": {"vectors, Å": [[3.79, -9.48, 9.478], [3.79, -7.586, -11.375], [13.262, 5.687, 0.0]], "atoms, Å": [["Zr", 15.14, -0.01, -3.8], ["Zr", 11.37, -7.58, 7.57], ["Zr", 3.79, -1.99, -1.97], ["Zr", 11.36, 1.9, 1.91], ["Zr", 3.8, 0.2, 0.0], ["Zr", 3.79, -1.99, 1.96], ["Rh", 17.07, -3.77, -9.45], ["Rh", 17.07, -5.71, -7.55], ["Rh", 17.05, -7.59, -5.68], ["Rh", 15.16, -11.38, -3.79], ["Rh", 17.05, -9.48, -3.79], ["Rh", 18.94, -7.59, -3.78], ["Rh", 15.19, -13.2, -1.88], ["Rh", 17.06, -11.36, -1.89], ["Rh", 18.95, -9.47, -1.89], ["Rh", 11.41, -5.67, -9.48], ["Rh", 13.24, -3.75, -9.47], ["Rh", 15.16, -1.9, -9.47], ["Rh", 9.5, -9.49, -7.55], ["Rh", 11.39, -7.59, -7.55], ["Rh", 13.24, -5.69, -7.55], ["Rh", 15.16, -3.8, -7.57], ["Rh", 9.47, -11.38, -5.68], ["Rh", 11.4, -9.48, -5.66], ["Rh", 13.27, -7.59, -5.67], ["Rh", 15.16, -5.69, -5.69], ["Rh", 17.03, -3.8, -5.65], ["Rh", 9.47, -13.26, -3.79], ["Rh", 11.35, -11.35, -3.79], ["Rh", 13.26, -9.48, -3.79], ["Rh", 15.15, -7.59, -3.79], ["Rh", 17.05, -5.7, -3.79], ["Rh", 9.42, -15.11, -1.9], ["Rh", 11.37, -13.27, -1.89], ["Rh", 13.26, -11.37, -1.89], ["Rh", 15.15, -9.47, -1.9], ["Rh", 17.05, -7.59, -1.89], ["Rh", 15.14, -11.32, 0.02], ["Rh", 17.06, -9.47, 0.0], ["Rh", 18.94, -7.58, 0.01], ["Rh", 5.68, -7.55, -9.46], ["Rh", 7.57, -5.65, -9.41], ["Rh", 9.49, -3.77, -9.46], ["Rh", 5.65, -9.49, -7.54], ["Rh", 7.59, -7.57, -7.56], ["Rh", 9.49, -5.68, -7.57], ["Rh", 11.37, -3.78, -7.58], ["Rh", 13.26, -1.89, -7.58], ["Rh", 15.15, 0.0, -7.57], ["Rh", 5.7, -11.39, -5.65], ["Rh", 7.58, -9.48, -5.69], ["Rh", 9.48, -7.59, -5.68], ["Rh", 11.35, -5.7, -5.66], ["Rh", 13.26, -3.8, -5.69], ["Rh", 15.15, -1.9, -5.68], ["Rh", 7.58, -11.37, -3.79], ["Rh", 9.48, -9.48, -3.79], ["Rh", 11.37, -7.59, -3.78], ["Rh", 13.26, -5.69, -3.79], ["Rh", 15.16, -3.79, -3.79], ["Rh", 7.55, -13.23, -1.89], ["Rh", 9.47, -11.38, -1.89], ["Rh", 11.37, -9.48, -1.89], ["Rh", 13.26, -7.58, -1.9], ["Rh", 15.16, -5.69, -1.9], ["Rh", 17.05, -3.8, -1.9], ["Rh", 7.55, -15.14, 0.01], ["Rh", 9.47, -13.25, 0.01], ["Rh", 11.37, -11.37, 0.0], ["Rh", 13.26, -9.47, 0.0], ["Rh", 15.15, -7.58, -0.01], ["Rh", 17.05, -5.69, -0.01], ["Rh", 13.27, -11.37, 1.89], ["Rh", 15.13, -9.47, 1.87], ["Rh", 17.05, -7.58, 1.89], ["Rh", 3.77, -7.58, -7.56], ["Rh", 5.71, -5.68, -7.59], ["Rh", 7.59, -3.76, -7.56], ["Rh", 5.69, -7.6, -5.69], ["Rh", 7.58, -5.67, -5.66], ["Rh", 9.48, -3.8, -5.69], ["Rh", 11.37, -1.9, -5.69], ["Rh", 13.23, 0.0, -5.71], ["Rh", 5.71, -9.51, -3.79], ["Rh", 7.58, -7.6, -3.8], ["Rh", 9.48, -5.7, -3.79], ["Rh", 11.35, -3.83, -3.79], ["Rh", 13.24, -1.94, -3.8], ["Rh", 5.68, -11.38, -1.89], ["Rh", 7.59, -9.49, -1.89], ["Rh", 9.48, -7.59, -1.9], ["Rh", 11.37, -5.7, -1.9], ["Rh", 13.27, -3.81, -1.9], ["Rh", 15.15, -1.93, -1.87], ["Rh", 7.58, -11.37, 0.0], ["Rh", 9.48, -9.49, 0.0], ["Rh", 11.37, -7.59, 0.0], ["Rh", 13.26, -5.69, 0.0], ["Rh", 15.16, -3.82, 0.01], ["Rh", 7.58, -13.26, 1.9], ["Rh", 9.47, -11.37, 1.9], ["Rh", 11.37, -9.47, 1.89], ["Rh", 13.26, -7.58, 1.89], ["Rh", 15.16, -5.69, 1.88], ["Rh", 17.05, -3.79, 1.89], ["Rh", 13.28, -9.47, 3.78], ["Rh", 15.17, -7.58, 3.75], ["Rh", 17.02, -5.69, 3.75], ["Rh", 3.82, -5.71, -5.74], ["Rh", 5.69, -3.79, -5.7], ["Rh", 7.61, -1.91, -5.74], ["Rh", 3.82, -7.61, -3.78], ["Rh", 5.69, -5.7, -3.8], ["Rh", 7.58, -3.8, -3.8], ["Rh", 9.48, -1.91, -3.8], ["Rh", 11.37, -0.01, -3.79], ["Rh", 13.22, 1.92, -3.8], ["Rh", 5.7, -7.6, -1.9], ["Rh", 7.61, -5.73, -1.9], ["Rh", 9.47, -3.8, -1.9], ["Rh", 11.38, -1.96, -1.91], ["Rh", 13.2, -0.04, -1.88], ["Rh", 5.68, -9.48, -0.01], ["Rh", 7.59, -7.6, 0.0], ["Rh", 9.49, -5.7, 0.0], ["Rh", 11.36, -3.8, 0.0], ["Rh", 13.25, -1.92, 0.0], ["Rh", 15.14, -0.02, -0.01], ["Rh", 5.68, -11.34, 1.87], ["Rh", 7.58, -9.48, 1.89], ["Rh", 9.48, -7.58, 1.89], ["Rh", 11.37, -5.69, 1.89], ["Rh", 13.26, -3.8, 1.9], ["Rh", 15.17, -1.93, 1.89], ["Rh", 7.58, -11.37, 3.79], ["Rh", 9.48, -9.47, 3.78], ["Rh", 11.38, -7.58, 3.79], ["Rh", 13.26, -5.68, 3.79], ["Rh", 15.15, -3.79, 3.79], ["Rh", 13.3, -7.58, 5.66], ["Rh", 15.14, -5.65, 5.68], ["Rh", 17.03, -3.78, 5.65], ["Rh", 5.68, -13.25, 3.75], ["Rh", 3.83, -3.81, -3.85], ["Rh", 5.74, -1.88, -3.84], ["Rh", 7.61, -0.02, -3.86], ["Rh", 3.82, -5.71, -1.9], ["Rh", 5.73, -3.83, -1.9], ["Rh", 7.59, -1.89, -1.92], ["Rh", 9.5, -0.04, -1.9], ["Rh", 11.35, 1.89, -1.89], ["Rh", 13.25, 3.8, -1.92], ["Rh", 3.79, -7.59, 0.0], ["Rh", 5.71, -5.71, 0.02], ["Rh", 7.6, -3.83, 0.0], ["Rh", 9.45, -1.92, 0.0], ["Rh", 11.33, -0.05, 0.01], ["Rh", 13.25, 1.86, -0.02], ["Rh", 5.69, -7.59, 1.89], ["Rh", 7.61, -5.72, 1.89], ["Rh", 9.48, -3.8, 1.89], ["Rh", 11.36, -1.9, 1.9], ["Rh", 13.25, -0.06, 1.89], ["Rh", 5.68, -9.48, 3.78], ["Rh", 7.56, -7.57, 3.75], ["Rh", 9.48, -5.68, 3.78], ["Rh", 11.37, -3.77, 3.77], ["Rh", 13.26, -1.9, 3.79], ["Rh", 15.15, -0.02, 3.8], ["Rh", 5.65, -11.39, 5.65], ["Rh", 7.58, -9.46, 5.66], ["Rh", 9.46, -7.57, 5.64], ["Rh", 11.37, -5.66, 5.66], ["Rh", 13.26, -3.79, 5.68], ["Rh", 15.15, -1.89, 5.68], ["Rh", 13.29, -5.65, 7.58], ["Rh", 15.18, -3.73, 7.56], ["Rh", 1.86, -3.8, -1.88], ["Rh", 5.69, -0.02, -1.93], ["Rh", 3.79, -3.86, 0.0], ["Rh", 5.74, -1.91, 0.0], ["Rh", 7.57, -0.02, 0.03], ["Rh", 9.47, 1.9, 0.0], ["Rh", 11.38, 3.83, -0.03], ["Rh", 3.78, -5.71, 1.91], ["Rh", 5.72, -3.84, 1.9], ["Rh", 7.56, -1.95, 1.94], ["Rh", 9.44, -0.04, 1.91], ["Rh", 3.79, -7.58, 3.79], ["Rh", 5.68, -5.69, 3.79], ["Rh", 7.59, -3.8, 3.8], ["Rh", 9.47, -1.9, 3.8], ["Rh", 11.36, -0.03, 3.82], ["Rh", 5.69, -7.58, 5.68], ["Rh", 7.58, -5.65, 5.65], ["Rh", 9.48, -3.79, 5.69], ["Rh", 11.37, -1.92, 5.71], ["Rh", 5.65, -9.46, 7.56], ["Rh", 7.6, -7.55, 7.53], ["Rh", 9.45, -5.65, 7.58], ["Rh", 1.84, -1.87, 0.01], ["Rh", 5.72, 1.97, 0.05], ["Rh", 1.84, -3.83, 1.89], ["Rh", 5.72, 0.01, 1.92], ["Rh", 3.78, -3.83, 3.83], ["Rh", 3.79, -5.72, 5.72], ["Rh", 3.77, -7.55, 7.59], ["Rh", 7.59, -17.05, -1.89]]}, "run_times": ["relaxations with the learned potential PET-MAD, and not DFT, 4 runs (208 atoms): 29 to 39 s each on 4 vCPUs (AMD EPYC, Intel Xeon).", "PBEsol relaxation, in VASP, 4 runs (208 atoms): 1,520 to 2,977 s each on 32 vCPUs (AMD EPYC, Intel Xeon).", "r²SCAN single point with optical matrix elements, in VASP, 6 runs (208 atoms): 2,583 to 11,406 s each on 32 vCPUs (AMD EPYC).", "PBEsol single point with optical matrix elements, in VASP, 6 runs (208 atoms): 1,540 to 7,020 s each on 32 vCPUs (AMD EPYC, Intel Xeon).", "LDA single point with optical matrix elements, in VASP, 6 runs (208 atoms): 1,987 to 6,902 s each on 32 vCPUs (AMD EPYC)."]}